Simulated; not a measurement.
{"formula": "SnTaO3", "space_group": "C2", "property": "electric field gradients and quadrupole couplings", "method": {"name": "r²SCAN", "program": "dft", "known_error": "In our tests on 74 crystals, 83 quadrupole couplings of various elements lay typically 10% from the measured ones, and within 25% four times in five, though small ones can be far off."}, "notes": ["The gradients are for atoms at rest. Vzz is the tensor's principal value of largest size. A coupling is the size of eQVzz/h, for the isotope's tabulated quadrupole moment Q (Stone, IAEA, INDC(NDS)-0833, 2021). A site's number counts its element's sites in the structure's order.", "Spin–orbit coupling is left out, which can move the gradients at and beside Sn and Ta. In our tests it moved some heavy elements' by next to nothing, and Bi's in Bi₂Se₃ by over half."], "caution": "The crystal's structure or ground state is in some doubt; see the notes after the results.", "structure": {"cell": {"a": 5.303, "b": 9.185, "c": 7.049, "beta": 103.35}, "sites": [["Sn", "2a", 0, 0, 0], ["Sn", "2a", 0, 0.3326, 0], ["Ta", "2b", 0, 0.1632, 0.5], ["Ta", "2b", 0, 0.5016, 0.5], ["O", "4c", 0.0486, 0.3298, 0.3336], ["O", "4c", 0.1436, 0.0267, 0.3299], ["O", "4c", 0.1517, 0.6284, 0.3395]], "relaxed_in": "r²SCAN", "starting_structure": "a calculated one from the Alexandria database"}, "values": {"sites": {"Sn1": {"Vzz_1e21_V_per_m2": 24.7, "asymmetry": 0.02}, "Sn2": {"Vzz_1e21_V_per_m2": 26.4, "asymmetry": 0.18}, "Ta1": {"Vzz_1e21_V_per_m2": -14.6, "asymmetry": 0.1, "isotope": "181Ta", "quadrupole_coupling_size_MHz": 1123, "highest_NQR_line_MHz": 240}, "Ta2": {"Vzz_1e21_V_per_m2": -14.5, "asymmetry": 0.35, "isotope": "181Ta", "quadrupole_coupling_size_MHz": 1114, "highest_NQR_line_MHz": 236}, "O1": {"Vzz_1e21_V_per_m2": 3.11, "asymmetry": 0.34, "Vzz_axis": "along c", "isotope": "17O", "quadrupole_coupling_size_MHz": 1.92, "highest_NQR_line_MHz": 0.564}, "O2": {"Vzz_1e21_V_per_m2": 2.72, "asymmetry": 0.27, "Vzz_axis": "at 50° to its shortest bond (to Ta)", "isotope": "17O", "quadrupole_coupling_size_MHz": 1.68, "highest_NQR_line_MHz": 0.498}, "O3": {"Vzz_1e21_V_per_m2": -1.0, "asymmetry": 0.16, "Vzz_axis": "at 31° to its shortest bond (to Ta)", "isotope": "17O", "quadrupole_coupling_size_MHz": 0.618, "highest_NQR_line_MHz": 0.184}}}, "ground_state": {"method": "r²SCAN", "program": "dft", "energy_above_hull_meV_per_atom": 108, "magnetic_order": "none"}, "notes_on_the_results": {"notes": ["By Löwdin's projections, O1's p orbital along the axis of Vzz holds 1.60 electrons, and the two across it 1.69 each on average; O2's p orbital along the axis of Vzz holds 1.60 electrons, and the two across it 1.68 each on average; O3's p orbital along the axis of Vzz holds 1.64 electrons, and the two across it 1.64 each on average. These counts move charge from anions to cations, so they compare only between sites with like neighbours, and to about 0.03 electron. In our tests an imbalance of under 0.2 electron followed the gradient poorly.", "At Sn1, Sn2, Ta1 and Ta2, a coarser mesh of k-points may change the gradient by up to a quarter, or by 0.04 × 10²¹ V/m² where it is small.", "The remaining notes are on the crystal's structure and ground state.", "The ground state's bands, in r²SCAN, touch or overlap only slightly, and that functional can close a real gap."]}, "run_times": {"this_property": ["r²SCAN single point with electric field gradients, 2 runs (10 atoms): 22 s (1,152 k-points) and 41 s (2,430 k-points) on 16 vCPUs (AMD EPYC).", "r²SCAN single point (10 atoms, 640 k-points): 16 s on 16 vCPUs (AMD EPYC).", "Together these used 21 vCPU-minutes."]}}